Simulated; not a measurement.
{"formula": "CaY3Te4", "space_group": "Cmmm", "property": "relaxed structure and formation energy", "method": {"name": "r²SCAN+rVV10", "program": "dft"}, "notes": ["A learned potential took the relaxation's first steps, and DFT finished it. No distortion of lower symmetry was looked for, except any that an order of spins or orbitals brings, so the crystal may be unstable against one.", "The values with spin–orbit coupling rest on a further run, with no atom moved. All the others leave it out.", "The hull is built from a list of measured and predicted phases of these elements, in the same method. Most of those were relaxed by a learned potential and then loosely by DFT, which in a few left the potential's cell as it was.", "In our tests the cohesive energies of 22 transition metals missed by 0.4 eV per atom on average, and a compound carries its elements' errors in proportion.", "The states at the Fermi level are averaged over about 0.1 eV.", "A label such as Y1 counts that element's sites, in the structure's order.", "The formation energy is relative to fcc Ca, hcp Y (ferromagnetic in r²SCAN+rVV10, unlike the real metal; the moments lower that metal by about 40 meV per Y atom) and trigonal Te.", "Our list of phases has no other structure of this formula, so none was compared."], "structure": {"cell": {"a": 8.745, "b": 12.362, "c": 4.352}, "sites": [["Ca", "2a", 0, 0, 0], ["Y", "2b", 0.5, 0, 0], ["Y", "4f", 0.25, 0.25, 0.5], ["Te", "4h", 0.2515, 0, 0.5], ["Te", "4i", 0, 0.2504, 0]], "relaxed_in": "r²SCAN+rVV10", "before_relaxation": {"source": "a calculated one from the Alexandria database", "space_group": "Cmmm", "cell": {"a": 8.844, "b": 12.415, "c": 4.369}, "sites": [["Ca", "2a", 0, 0, 0], ["Y", "2b", 0.5, 0, 0], ["Y", "4f", 0.25, 0.25, 0.5], ["Te", "4h", 0.2518, 0, 0.5], ["Te", "4i", 0, 0.2505, 0]]}}, "values": {"formation_energy_eV_per_atom": -1.631, "energy_above_hull_meV_per_atom": 35, "cohesive_energy_eV_per_atom": 4.79, "band_gap_eV": 0.0, "states_at_fermi_level_per_eV_per_atom": 0.51, "unenhanced_sommerfeld_coefficient_mJ_per_K2_per_mol_of_atoms": 1.2, "density_g_per_cm3": 5.77, "volume_Å3_per_atom": 29.41, "magnetic_order": "none", "formation_energy_with_spin_orbit_eV_per_atom": -1.621, "band_gap_with_spin_orbit_eV": 0.0, "states_at_fermi_level_with_spin_orbit_per_eV_per_atom": 0.51, "dimensions_of_bonding": 3, "is_polar": false, "nearest_neighbours_Å": {"Y–Te": 3.08, "Ca–Te": 3.09}, "neighbours": {"Ca": "6 Te (4 at 3.09 and 2 at 3.10 Å) [CaTe₆ octahedron]", "Y1": "6 Te (4 at 3.08 and 2 at 3.09 Å) [YTe₆ octahedron]", "Y2": "6 Te (4 at 3.08 and 2 at 3.09 Å) [YTe₆ octahedron]", "Te1": "4 Y (2 at 3.08 and 2 at 3.09 Å) and 2 Ca at 3.09 Å", "Te2": "5 Y (4 at 3.08 and 1 at 3.09 Å) and 1 Ca at 3.10 Å"}, "lowest_mixture_of_other_formulas": [{"formula": "YTe", "space_group": "P6_3/mmc", "share_of_atoms": 0.75, "formation_energy_eV_per_atom": -1.578, "structure_is_by_analogy": true}, {"formula": "CaTe", "space_group": "Fm-3m", "share_of_atoms": 0.25, "formation_energy_eV_per_atom": -1.927, "structure_is_from": "the Materials Project"}], "energy_above_that_mixture_meV_per_atom": 35}, "notes_on_the_results": {"notes": ["Through its 6 Te, Ca shares edges with 2 Ca and 10 Y, and corners with 6 Y. Through its 6 Te, Y1 shares edges with 2 Ca and 10 Y, and corners with 6 Ca. Through its 6 Te, Y2 shares edges with 4 Ca and 8 Y, and corners with 6 Y (Y–Te–Y 180°).", "The YTe in the mixture lies 35 meV per atom below a measured form, which is in space group Fm-3m (COD 9008769).", "No lower state came from starting with parallel or opposed spins."], "on_the_method": {"known_error": "On compounds with a large volume per atom in our tests, it missed measured formation enthalpies by 0.06 eV per atom and volumes by 1.7% on average. Its competing phases and elements may have used any of our builds. Put on one zero, their energies agreed within 0.13 meV per atom in nine of ten, but about one magnetic run in fifty ended in another state."}}, "run_times": {"relaxation_and_ground_state": ["The learned potential PET-MAD, first guess at the structure, which DFT may not use (8 atoms): 10 s on 4 vCPUs (Intel Xeon).", "r²SCAN+rVV10 single point, 6 runs (8 atoms): from 9 s (128 k-points, light settings) to 16 s (128 k-points, spin-polarised, light settings) on 4 vCPUs (AMD EPYC), summing to 82 s.", "r²SCAN+rVV10 single point, 5 runs: from 7 s (8 atoms, 384 k-points) to 13 s (16 atoms, 64 k-points, spin-polarised, light settings) on 16 vCPUs (AMD EPYC), summing to 51 s.", "r²SCAN+rVV10 relaxation, 2 runs (8 atoms): 11 s (144 k-points, 5 steps) and 13 s (384 k-points, 4 steps) on 16 vCPUs (AMD EPYC).", "r²SCAN+rVV10 single point with band energies (8 atoms, 224 k-points, bands at 164 k-points): 11 s on 16 vCPUs (AMD EPYC).", "r²SCAN+rVV10 single point with density of states (8 atoms, 105 k-points, 840-point k-mesh for the density of states): 13 s on 16 vCPUs (AMD EPYC).", "r²SCAN+rVV10+SOC single point with density of states (8 atoms, 105 k-points, 840-point k-mesh for the density of states): 39 s on 16 vCPUs (AMD EPYC).", "Together these used 43 vCPU-minutes."]}}